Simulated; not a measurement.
{"formula": "Nb6MoPt", "space_group": "Pm-3", "property": "relaxed structure and formation energy", "method": {"name": "r²SCAN", "program": "dft", "known_error": "On alloys and other crystals with few anions or none in our tests, it missed measured formation enthalpies by 0.05 eV per atom and volumes by 1.5% on average. Its competing phases and elements may have used any of our builds. Put on one zero, their energies agreed within 0.13 meV per atom in nine of ten, but about one magnetic run in fifty ended in another state."}, "notes": ["A learned potential took the relaxation's first steps, and DFT finished it. No distortion of lower symmetry was looked for, except any that an order of spins or orbitals brings, so the crystal may be unstable against one.", "The values with spin–orbit coupling rest on a further run, with no atom moved. All the others leave it out.", "The hull is built from a list of measured and predicted phases of these elements, in the same method. Most of those were relaxed by a learned potential and then loosely by DFT, which in a few left the potential's cell as it was.", "In our tests the cohesive energies of 22 transition metals missed by 0.4 eV per atom on average, and a compound carries its elements' errors in proportion.", "The states at the Fermi level are averaged over about 0.1 eV.", "The formation energy is relative to bcc Nb, bcc Mo and fcc Pt.", "Our list of phases has no other structure of this formula, so none was compared."], "structure": {"cell": {"a": 5.19}, "sites": [["Nb", "6f", 0.2478, 0, 0.5], ["Mo", "1a", 0, 0, 0], ["Pt", "1b", 0.5, 0.5, 0.5]], "relaxed_in": "r²SCAN", "before_relaxation": {"source": "a calculated one from the Alexandria database", "space_group": "Pm-3", "cell": {"a": 5.216}, "sites": [["Nb", "6f", 0.2483, 0, 0.5], ["Mo", "1a", 0, 0, 0], ["Pt", "1b", 0.5, 0.5, 0.5]]}}, "values": {"formation_energy_eV_per_atom": -0.241, "energy_above_hull_meV_per_atom": 42, "cohesive_energy_eV_per_atom": 6.48, "band_gap_eV": 0.0, "states_at_fermi_level_per_eV_per_atom": 1.0, "unenhanced_sommerfeld_coefficient_mJ_per_K2_per_mol_of_atoms": 2.36, "density_g_per_cm3": 10.08, "volume_Å3_per_atom": 17.48, "magnetic_order": "none", "formation_energy_with_spin_orbit_eV_per_atom": -0.247, "band_gap_with_spin_orbit_eV": 0.0, "states_at_fermi_level_with_spin_orbit_per_eV_per_atom": 0.99, "dimensions_of_bonding": 3, "is_polar": false, "nearest_neighbours_Å": {"Nb–Nb": 2.57, "Nb–Mo": 2.9, "Nb–Pt": 2.91}, "neighbours": {"Nb": "10 Nb (1 at 2.57, 1 at 2.62 and 8 at 3.18 Å), 2 Mo at 2.90 Å and 2 Pt at 2.91 Å", "Mo": "12 Nb at 2.90 Å [icosahedron]", "Pt": "12 Nb at 2.91 Å [icosahedron]"}, "lowest_mixture_of_other_formulas": [{"formula": "Nb13Pt3", "space_group": "Fm-3", "share_of_atoms": 0.667, "formation_energy_eV_per_atom": -0.37, "structure_is_from": "our own calculations"}, {"formula": "Nb5Mo3", "space_group": "P4/mmm", "share_of_atoms": 0.333, "formation_energy_eV_per_atom": -0.11, "structure_is_from": "OQMD"}], "energy_above_that_mixture_meV_per_atom": 42}, "notes_on_the_results": {"notes": ["No lower state came from starting with parallel or opposed spins."]}, "run_times": {"relaxation_and_ground_state": ["The learned potential PET-MAD, first guess at the structure, which DFT may not use (8 atoms): 9 s on 4 vCPUs (AMD EPYC).", "r²SCAN single point, 10 runs (8 atoms): from 6 s (250 k-points, light settings) to 22 s (250 k-points, spin-polarised, light settings) on 4 vCPUs, summing to 1.8 min.", "r²SCAN single point (16 atoms, 5×5×5 k-mesh, spin-polarised, light settings): 9 s on 16 vCPUs (AMD EPYC).", "r²SCAN relaxation (8 atoms, 250 k-points, 4 steps): 10 s on 4 vCPUs (AMD EPYC).", "r²SCAN single point with band energies (8 atoms, 432 k-points, bands at 100 k-points): 13 s on 4 vCPUs (Intel Xeon).", "r²SCAN single point with density of states (8 atoms, 128 k-points, 1,024-point k-mesh for the density of states): 11 s on 4 vCPUs (Intel Xeon).", "r²SCAN+SOC single point with density of states (8 atoms, 128 k-points, 1,024-point k-mesh for the density of states): 8 s on 16 vCPUs (AMD EPYC).", "Together these used 15 vCPU-minutes."]}}